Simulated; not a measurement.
{"formula": "Sm2O2(CN2)", "space_group": "P-3m1", "property": "barrier to an ion's migration", "of": {"ion": "Sm", "charge": 3, "mechanism": "vacancy", "path": "the easiest"}, "method": {"name": "r²SCAN in a supercell, on paths from nudged elastic bands in the learned potential PET-OMat", "program": "Our DFT code, with UPET 0.3.1 and ASE 3.30 for the paths", "known_error": ""}, "notes": ["The barrier is the least energy, above the lowest form of one isolated vacancy, at which the hops that were found join into an endless path. The energy to make the vacancy, its binding to other defects, and zero-point motion are left out.", "The potential's own figures come from structures that the learned potential PET-OMat relaxed and DFT didn't. The potential was trained on PBE, and has no notion of charge.", "The limiting hop is that of DFT's path, and needn't be the one that sets the potential's own barrier.", "Fixed settings of the search for hops, unless a run says otherwise: BFGS relaxes the defect's forms to 0.015 eV/Å or for 150 steps, whichever comes first. Each hop is first relaxed halfway along, in up to 5 of the roomiest ways past the atoms in between. Only hops that may bear on a barrier, and a few more, get a band, by one of those ways. Another way gets one only if its middle lies below that band's top, so a lower way can be missed. A band starts with 5 to 9 images between its ends, and has springs of 1 eV/Å² and the improved tangent. FIRE moves it to 0.3 eV/Å or for 25 steps, and then, with its top image climbing and looser limits for the others, to 0.04 eV/Å or for 80 steps. A band that passes a resting place is split there. A top image that hasn't settled is then moved on its own, by BFGS. A hop is given up if its ends relax to other places, if over 0.12 eV/Å is left on its top image, or if an atom jumps over 2.2 Å between images. In a larger cell BFGS relaxes each form and saddle to 0.01 eV/Å or for 110 steps, with a saddle kept from moving along its unstable mode, or along its band if none is found. It counts as lost there if its fastest atom's distance to one of its 4 nearest neighbours changes by over 0.3 Å. Any band still running 120 minutes into the search is stopped, and so is any relaxation at 180 minutes.", "Fixed settings of the denser bands in PET-OMat: up to 12 hops that still have no saddle, and may decide the easiest path or the barrier that was asked for, get such bands from two starts, and keep the lower. Those have 7 to 35 images between their ends, whatever number the run has set, and springs of 5 eV/Å². FIRE moves them whole for up to 250 steps, and only then do their top images climb, by BFGS. They are given up 220 minutes into the search, and in this potential the search's other two limits on time are 180 minutes longer than usual.", "Fixed settings of DFT's correction of a hop: it takes up to 10 quasi-Newton steps, which start from the potential's force constants and move no atom over 0.2 Å. They end once the next is predicted to change the energy by under 0.02 eV, or 0.06 after the last that is allowed, and that change is added. A saddle whose first forces reach 0.15 eV/Å (rms) is also tested by a step off it, if any step is left.", "The remaining notes are on the crystal's structure and ground state.", "Sm is calculated as trivalent, with its 4f electrons held in the core, so their moment and levels are left out. Its PAW file is pslibrary's, regenerated with an added f projector that was set by agreement with VASP.", "Sm's empty 4f level may really lie below the conduction band, and narrow the gap.", "The gap in r²SCAN is usually too narrow, unless a real 4f level lies inside it."], "caution": "Some of these results are doubtful; see the notes after them.", "values": {"barrier_eV": 2.81, "path_crosses_the_crystal": "in the ab plane", "hops_calculated_in_DFT": [{"between": "two Sm sites", "length_Å": 3.83, "direction": "along a", "saddle_above_the_lowest_form_eV": 2.81}, {"between": "two Sm sites", "length_Å": 3.7, "direction": "along ⟨1 −1 1⟩", "saddle_above_the_lowest_form_eV": 3.21}], "neighbours_of_the_moving_ion": {"at_the_limiting_saddle": "3 O at 2.12 to 2.39 Å and 1 N at 2.37 Å", "nearest_other_atom_there": "O at 2.51 Å", "nearest_O_there_had_they_not_moved": "1.68 to 2.61 Å", "nearest_O_when_it_is_on_its_lattice_site": "4 at 2.30 to 2.34 Å"}, "by_the_learned_potential_alone": {"barrier_without_size_correction_eV": 2.54, "energies_along_the_limiting_hop_without_size_correction_eV": [0.0, 0.33, 1.73, 2.59, 2.46, 2.59, 1.76, 0.32, 0.0], "limiting_hop_bows_by_Å": 0.7}}, "structure": {"cell": {"a": 3.828, "c": 8.269}, "sites": [["Sm", "2d", "1/3", "2/3", 0.3207], ["C", "1a", 0, 0, 0], ["O", "2d", "1/3", "2/3", 0.6031], ["N", "2c", 0, 0, 0.1485]], "relaxed_in": "r²SCAN", "starting_structure": "a calculated one from the Materials Project"}, "ground_state": {"method": "r²SCAN", "program": "our DFT code", "energy_above_hull_meV_per_atom": 0, "magnetic_order_without_4f_moments": "none"}, "repeats": [{"of": "a search for hops corrected by DFT", "report": ["Barrier for Sm by vacancies, with the same supercell, vacancy and saddle calculated again in VASP: 2.81 eV. Whether the vacancy gives up its charge to the crystal's bands was tested only in our DFT code.", "The f projector that our DFT code uses for Sm was set by agreement with VASP, so the two codes aren't wholly independent here.", "Only the lowest vacancy and the limiting saddle were repeated. The hops, and any correction for the cell's size, come from structures that the potential relaxed and DFT didn't."]}], "notes_on_the_results": {"notes": ["The supercell has 63 atoms and repeats every 10.6 Å, with the crystal's lattice held. The vacancy is made by removing Sm³⁺, against a uniform background charge, so no polaron goes with it. A real vacancy may take a lower charge than that.", "The barrier isn't corrected for the strain between the defect and its periodic copies, which is often worth 0.1 eV. The potential's correction, from a cell of 252 atoms (15.6 Å), wasn't applied, since not every form and saddle could be followed into that cell. By a sum over point charges, the charge's interaction with its copies makes the barrier too high by about 1.8 eV divided by the static permittivity, which wasn't calculated.", "In the potential, and before any correction for the cell's size, the limiting hop has a resting place on the way, 0.13 eV below the saddle.", "On the potential's vacancy and saddle, r²SCAN found forces of 0.21 eV/Å (rms). Relaxing them in r²SCAN moved atoms by up to 0.12 Å. That took 1 step for the vacancy and 1 step for the saddle.", "No barrier is given for all three directions, since the search in the learned potential found no path in all three directions among the hops of up to 6.3 Å that it screened. It dropped 2 of those, for lying over about 5 eV halfway or for sliding to another resting place. Longer hops weren't tried.", "In the supercell the potential has 2.54 eV for the saddle that limits its own easiest path, and on the same structures, with no atom moved, a second potential, MACE-MPA-0, has 3.16 eV.", "The search follows a limited number of forms and hops, and can miss a lower path. Of 4 candidate hops, 2 were followed to a saddle."]}, "run_times": {"this_property": ["The learned potential PET-OMat, relaxations and nudged elastic bands for a vacancy's hops, then single points of the smaller cell in MACE-MPA-0 (62 atoms, at least 2 paths, minima and saddles relaxed again with 251 atoms): 6.3 min on 16 vCPUs (AMD EPYC).", "The learned potential PET-OMat, finite-difference Hessian to precondition DFT's steps, 3 runs (62 atoms): 61 to 72 s each on 4 vCPUs (AMD EPYC), summing to 3.4 min.", "Our DFT code, r²SCAN single point, 9 runs (62 atoms, 1 k-point, charged cell): 17 to 20 s each on 4 vCPUs (AMD EPYC), summing to 2.8 min.", "Together these used 2.1 vCPU-hours."]}}